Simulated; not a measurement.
{"formula": "Ta5W4Fe", "space_group": "P4/mmm", "property": "orbital make-up of the electronic states", "method": {"name": "r²SCAN, with Löwdin's projections of the states", "program": "our DFT code", "known_error": "In our tests on 61 crystals, our DFT code and VASP agreed within 0.05 eV on a centre and 1 point on a share nine times in ten, but another choice of orbitals often changes a share by 10 to 60% of itself, and typically moves a centre by 0.1 eV, or by 0.3 for an early metal's d and 0.7 for a metal's p."}, "notes": ["Our DFT code projects the states on free atoms' orbitals, made orthogonal by Löwdin's method, and our own script averages over energy, so counts and shares are approximate.", "A shell's centre is the mean energy of the middle 80% of its filled states, over all its element's atoms, and its marks are the means around their 10% and 90% points. Its count includes its share of the bonds, so a formally empty shell has one too.", "Energies are from the Fermi level, and states are counted down to −12 eV, or −17 for Ta 5d and W 5d. A shell may have gaps between its marks, so its centre is a mean and needn't be a level. Weight in a distant band can pull a mark far out, and the centre too.", "Densities of states are of both spins, and are converged to about 5%, except beside narrow peaks and in dips. Those at the Fermi level are averaged over about 0.1 eV, so beside a steep edge they take in its tail.", "The rest of the states lies in shells that aren't named, such as most elements' outer s, or in no orbital, as between the atoms. Most metals' empty p shells aren't projected on, so their neighbours' counts and shares take in part of that weight.", "These states are calculated without spin–orbit coupling, which would split Ta 5d and W 5d.", "The remaining notes are on the crystal's structure and ground state.", "r²SCAN puts the magnetic metals Cr, Fe and Co too low in energy beside many of their compounds, so one that has been made can seem unstable, most of all where that element is among its competing phases.", "r²SCAN can give a metal moments that are too large, or that the real one lacks, and can choose the wrong order."], "caution": "The crystal's structure or ground state is in some doubt; see the notes after the results.", "values": {"filled_shells": {"Ta 5d": {"electrons_per_atom": 4.0, "centre_eV": -2.3, "lower_mark_eV": -4.5, "upper_mark_eV": -0.6}, "W 5d": {"electrons_per_atom": 5.0, "centre_eV": -2.13, "lower_mark_eV": -4.3, "upper_mark_eV": -0.5}, "Fe 3d": {"electrons_per_atom": 6.8, "centre_eV": -2.1, "lower_mark_eV": -3.8, "upper_mark_eV": -0.7}}, "states_at_the_fermi_level_per_eV_per_atom": 0.58, "mean_states_per_eV_per_atom_in_ranges_from_the_fermi_level": {"−1.5 to 0 eV": 1.19, "−0.3 to 0 eV": 0.7, "0 to 0.3 eV": 0.54, "0 to 1.5 eV": 0.46}, "shares_at_the_fermi_level_percent": {"W 5d": 40, "Ta 5d": 34, "Fe 3d": 8, "the rest": 18}, "states_at_the_fermi_level_per_eV_per_atom_of_its_element": {"Ta 5d": 0.4, "W 5d": 0.57, "Fe 3d": 0.48}}, "structure": {"cell": {"a": 3.207, "c": 15.907}, "sites": [["Ta", "1a", 0, 0, 0], ["Ta", "2g", 0, 0, 0.2041], ["Ta", "2g", 0, 0, 0.4059], ["W", "2h", 0.5, 0.5, 0.1016], ["W", "2h", 0.5, 0.5, 0.3056], ["Fe", "1d", 0.5, 0.5, 0.5]], "relaxed_in": "r²SCAN", "starting_structure": "a calculated one from the Alexandria database"}, "ground_state": {"method": "r²SCAN", "program": "our DFT code", "energy_above_hull_meV_per_atom": 23, "magnetic_order": "antiferromagnetic", "kind_of_order_is_decided_in_this_method": false}, "notes_on_the_results": {"notes": ["Within 1.5 eV of the Fermi level the density of states, per eV and atom and averaged over about 0.1 eV, is highest (1.58) at −0.90 eV. It stays above half of that from −2.73 to −0.23 eV, which reaches beyond those 1.5 eV. Within 1.5 eV of the Fermi level it is lowest (0.29) at +1.15 eV.", "The remaining notes are on the crystal's structure and ground state.", "The magnetic order is undecided, since the lowest states are too close to rank with confidence."]}, "run_times": {"this_property": ["Our DFT code, r²SCAN single point with density of states (20 atoms, 363 k-points, 1,200-point k-mesh for the density of states, spin-polarised): 92 s on 16 vCPUs (AMD EPYC)."]}}